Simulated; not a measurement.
{"formula": "In2AlAs3", "space_group": "I-4m2", "property": "large polarons", "method": {"name": "r²SCAN+rVV10, by Fröhlich's model and Feynman's solution of it, from the band masses, the Born charges and the vibrations at Γ, with the response to a field in r²SCAN", "program": "dft", "known_error": "In our tests on six simple semiconductors and halides, the electrons' coupling lay within 20% of the value that follows from measurements in five (listed by Devreese, arXiv:cond-mat/0004497) and was half of it in CuCl (whose measured phonon we took from memory), and holes, edges of d or f bands and compounds of Pb, Bi or Po weren't tested."}, "notes": ["Spin–orbit coupling is left out. Where an edge is made of the levels of In or As, other than s levels, it can change that carrier's mass severalfold, and the other values change with the mass.", "Masses are in electron masses, at the polar phonons' energy from each band edge, and α is the Fröhlich coupling. The model leaves out short-range forces, which can trap a carrier whatever its α."], "caution": "Some of these results are doubtful; see the notes after them.", "structure": {"cell": {"a": 4.196, "c": 17.837}, "sites": [["In", "4e", 0, 0, 0.3374], ["Al", "2a", 0, 0, 0], ["As", "2c", 0, 0.5, 0.25], ["As", "4f", 0, 0.5, 0.5742]], "relaxed_in": "r²SCAN+rVV10", "starting_structure": "a calculated one, made by putting other elements into a structure from the Materials Project or the Crystallography Open Database and relaxing it with the learned potential PET-OMat"}, "values": {"electron_frohlich_coupling": 0.095, "electron_polaron_binding_meV": 3.0, "electron_polaron_mass_m_e": 0.061, "hole_frohlich_coupling": 0.218, "hole_polaron_binding_meV": 7.0, "hole_polaron_mass_m_e": 0.36, "mean_longitudinal_polar_phonon_meV": 32}, "ground_state": {"method": "r²SCAN+rVV10", "program": "dft", "energy_above_hull_meV_per_atom": 13, "magnetic_order": "none"}, "notes_on_the_results": {"notes": ["ε∞ is 10.56 and ε₀ is 13.1, and 1/ε∞ − 1/ε₀, as a mean over directions, is 0.0184. The longitudinal polar modes that screen most lie between 28 and 44 meV.", "Electrons, at Γ: the conductivity mass is 0.060, and α uses ⟨√m⟩² = 0.061. Summed over the polar modes, α is 0.09, and with a mean phonon of 32 meV the length √(ħ/2mω) is 44.2 Å. The polaron is bound by 3.0 meV, and its mass is 0.061.", "Holes, at Γ: the conductivity mass is 0.34, and α uses ⟨√m⟩² = 0.32, over 2 bands. Summed over the polar modes, α is 0.22, and with a mean phonon of 32 meV the length √(ħ/2mω) is 19.1 Å. The polaron is bound by 7.0 meV, and its mass is 0.36. With the band's anisotropy, the coupling is taken to add to the polaron's mass as α = 0.25 would in a round band. By direction and band, the masses run from about 0.050 to 1.8 or more, so one mass stands for them only roughly.", "With so narrow a calculated gap, ε∞ and a light band's mass can be far off, and the polarons' values with them.", "The remaining notes are on the crystal's structure and ground state.", "At its size, the gap in r²SCAN+rVV10 is typically 20 to 40% too narrow, by our tests, and can be under half the real one."]}, "run_times": {"this_property": ["r²SCAN+rVV10 finite-difference Γ-point phonons with their ground state (6 atoms, 144 k-points): 33 s on 16 vCPUs (AMD EPYC).", "r²SCAN DFPT permittivity and Born charges with their ground state (6 atoms, 144 k-points, 576-point k-mesh for the density and further k-points of its own for the field's response): 2.1 min on 4 vCPUs (AMD EPYC).", "r²SCAN+rVV10 single point with band energies (6 atoms, 144 k-points, bands at 49 k-points): 12 s on 4 vCPUs (AMD EPYC).", "Together these used 18 vCPU-minutes."]}}